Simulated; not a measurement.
{"formula": "Zr2CuSi2", "space_group": "C2/m", "property": "relaxed structure and formation energy", "method": {"name": "r²SCAN", "program": "dft", "known_error": "On alloys and other crystals with few anions or none in our tests, it missed measured formation enthalpies by 0.05 eV per atom and volumes by 1.5% on average. Its competing phases and elements may have used one too. Put on one zero, their energies agreed within 0.13 meV per atom in nine of ten, but about one magnetic run in fifty ended in another state."}, "notes": ["A learned potential took the relaxation's first steps, and DFT finished it. No distortion of lower symmetry was looked for, except any that an order of spins or orbitals brings, so the crystal may be unstable against one.", "The hull is built from a list of measured and predicted phases of these elements, in the same method. Most of those were relaxed by a learned potential and then loosely by DFT, which in a few left the potential's cell as it was.", "In our tests the cohesive energies of 22 transition metals missed by 0.4 eV per atom on average, and a compound carries its elements' errors in proportion.", "The states at the Fermi level are averaged over about 0.1 eV.", "A label such as Zr1 counts that element's sites, in the structure's order.", "The formation energy is relative to ω-Zr (lower in r²SCAN than its usual form), fcc Cu and diamond Si.", "Our list of phases has no other structure of this formula, so none was compared."], "structure": {"cell": {"a": 9.976, "b": 3.858, "c": 9.591, "beta": 117.71}, "sites": [["Zr", "4i", 0.0052, 0, 0.1756], ["Zr", "4i", 0.1928, 0, 0.6054], ["Cu", "4i", 0.2857, 0, 0.1512], ["Si", "4i", 0.3593, 0, 0.9346], ["Si", "4i", 0.477, 0, 0.6119]], "relaxed_in": "r²SCAN", "before_relaxation": {"source": "a calculated one from the Alexandria database", "space_group": "C2/m", "cell": {"a": 10.035, "b": 3.876, "c": 9.621, "beta": 117.68}, "sites": [["Zr", "4i", 0.0064, 0, 0.1764], ["Zr", "4i", 0.1928, 0, 0.6051], ["Cu", "4i", 0.2862, 0, 0.1508], ["Si", "4i", 0.3601, 0, 0.9347], ["Si", "4i", 0.4761, 0, 0.6116]]}}, "values": {"formation_energy_eV_per_atom": -0.812, "energy_above_hull_meV_per_atom": 7, "cohesive_energy_eV_per_atom": 5.73, "band_gap_eV": 0.0, "states_at_fermi_level_per_eV_per_atom": 0.42, "unenhanced_sommerfeld_coefficient_mJ_per_K2_per_mol_of_atoms": 1.0, "density_g_per_cm3": 6.14, "volume_Å3_per_atom": 16.34, "magnetic_order": "none", "dimensions_of_bonding": 3, "is_polar": false, "nearest_neighbours_Å": {"Cu–Si": 2.32, "Si–Si": 2.39, "Zr–Si": 2.75}, "neighbours": {"Zr1": "6 Si (2 at 2.75, 2 at 2.83 and 2 at 2.84 Å), 4 Cu (2 at 2.84, 1 at 2.91 and 1 at 3.13 Å) and 5 Zr at 3.32 to 3.65 Å [1 more Si at 3.28 Å]", "Zr2": "6 Si at 2.77 to 2.91 Å, 2 Cu at 2.96 Å and 7 Zr at 3.36 to 3.65 Å", "Cu": "4 Si (2 at 2.32, 1 at 2.40 and 1 at 2.50 Å) and 6 Zr at 2.84 to 3.13 Å", "Si1": "3 Cu (2 at 2.32 and 1 at 2.50 Å), 1 Si at 2.49 Å and 5 Zr (1 at 2.80, 2 at 2.83 and 2 at 2.84 Å)", "Si2": "1 Si at 2.39 Å, 1 Cu at 2.40 Å (Si–Si–Cu 109°) and 7 Zr at 2.75 to 2.91 Å"}, "shortest_distances_of_other_pairs_Å": {"Cu–Cu": 3.27}, "lowest_mixture_of_other_formulas": [{"formula": "Zr4CuSi4", "space_group": "C2/m", "share_of_atoms": 0.6, "formation_energy_eV_per_atom": -0.892, "structure_is_by_analogy": true}, {"formula": "ZrCuSi", "space_group": "Pnma", "share_of_atoms": 0.4, "formation_energy_eV_per_atom": -0.709, "structure_is_from": "the Materials Project"}], "energy_above_that_mixture_meV_per_atom": 7}, "notes_on_the_results": {"notes": ["The relaxed crystal is itself among the listed phases, one from Alexandria.", "No lower state came from starting with parallel or opposed spins."]}, "run_times": {"relaxation_and_ground_state": ["The learned potential PET-MAD, first guess at the structure, which DFT may not use (10 atoms): 14 s on 4 vCPUs (AMD EPYC).", "r²SCAN single point, 8 runs (10 atoms): from 8 s (240 k-points, light settings) to 23 s (240 k-points, spin-polarised, light settings) on 4 vCPUs, summing to 1.9 min.", "r²SCAN single point, 4 runs (spin-polarised, light settings): from 8 s (10 atoms, 240 k-points) to 17 s (20 atoms, 120 k-points) on 16 vCPUs (Intel Xeon), summing to 52 s.", "r²SCAN single point (20 atoms, 120 k-points, spin-polarised, light settings): 3 s on one H100 GPU.", "r²SCAN relaxation (10 atoms, 240 k-points, 6 steps): 45 s on 4 vCPUs (Intel Xeon Platinum 8488C).", "r²SCAN relaxation (10 atoms, 540 k-points, 3 steps): 10 s on 16 vCPUs (Intel Xeon).", "r²SCAN single point with band energies (10 atoms, 288 k-points, bands at 432 k-points): 60 s on 4 vCPUs (Intel Xeon 6975P-C).", "Together these used 32 vCPU-minutes and 3 s of an H100."]}}